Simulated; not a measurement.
{"formula": "CdIn2GeAs4", "space_group": "I-42m", "property": "point defect", "of": {"defect": "Li on Cd's site"}, "method": {"name": "r²SCAN+rVV10 supercell at one k-point, searched from several starting structures in PBEsol, corrected for its size, and set against HSE06's band edges", "program": "VASP 6.6.1, with our DFT code for the band edges and the permittivity, and pydefect 0.10.1 for the correction", "known_error": "Twenty-four acceptors' levels were 0.26 eV from measured ones on average, and mostly too deep; formation energies were 0.5 eV off for Schottky and Frenkel pairs, nearly all in halides, and a like calculation of neutral oxygen vacancies was 0.8 eV off."}, "notes": ["Only the nearest neighbours are listed, so longer bonds may be left out."], "caution": "Some of these results are doubtful; see the notes after them.", "values": {"host_band_gap_eV": 0.47, "stable_charges": [0, -1], "transition_levels": [{"charges": "0/-1", "above_valence_band_eV": 0.02, "below_conduction_band_eV": 0.45, "kind": "shallow acceptor"}], "formation_energy_with_fermi_level_at_valence_band_top_eV": {"0": 0.92, "-1": 0.94}, "formation_energy_with_fermi_level_in_mid_gap_eV": 0.71, "growth_for_these_energies": {"favours_the_defect": "most", "chemical_potentials_from_elements_at_0_K_eV": {"Li": -1.3, "Cd": -0.35}, "in_equilibrium_with": ["the phases into which the crystal would decompose, in its place", "solid InAs from the Materials Project", "solid GeAs₂ from the Materials Project", "solid GeAs from the Materials Project", "solid LiCdAs from the Materials Project"]}}, "structure": {"cell": {"a": 6.024, "c": 11.69}, "sites": [["Cd", "2a", 0, 0, 0], ["In", "4d", 0, 0.5, 0.25], ["Ge", "2b", 0, 0, 0.5], ["As", "8i", 0.235, 0.235, 0.3811]], "relaxed_in": "r²SCAN+rVV10", "starting_structure": "a calculated one from the Alexandria database"}, "ground_state": {"method": "r²SCAN+rVV10", "program": "our DFT code", "energy_above_hull_meV_per_atom": 6, "magnetic_order": "none"}, "notes_on_the_results": {"notes": ["Charges from +1 to −1 were calculated, in a supercell of 48 atoms whose images lie 11.2 Å apart. There, at one mean-value k-point, away from Γ, VASP relaxed six defect structures with PBEsol, and then, with r²SCAN+rVV10, the best at each charge that the defect held. A relaxation stops, often at its first step in the second functional, once it is predicted to gain under 4 meV more in the first or 8 meV in the second, and that gain is counted. One that runs out of steps may have up to 50 meV left. The size correction (after Kumagai and Oba) uses a static permittivity of 15.4 to 15.5 by axis, from our DFT code's perturbation theory with r²SCAN. That functional gives this crystal a direct gap of only 0.16 eV, so the permittivity is a rough one, from a coarse k-mesh that avoids the points of high symmetry.", "Aligned by the mean electrostatic potential, HSE06's valence-band top lies 0.14 eV below r²SCAN+rVV10's, and its conduction-band bottom 0.18 eV above r²SCAN+rVV10's, whose gap is 0.14 eV with the supercell's settings. Unless it is said below, a deep level stays put while those edges move, so its depth changes by that edge's shift.", "The level (0/−1) is shallow: no deeper state of its hole was found by a search that began in PBEsol, and a hydrogen-like model with a calculated band mass of 0.37 free-electron masses binds it by roughly 0.021 eV.", "At a charge of −1, it has 4 As at 2.53 Å, where Cd had 4 As at 2.65 Å.", "These energies put the crystal 6 meV per atom above its competing phases of other formulas, which is within the functional's error, so it is taken as level with them, which narrows the chemical potentials' range or fixes them.", "The remaining notes are on the crystal's structure and ground state.", "In r²SCAN+rVV10, a gap as narrow as this crystal's is often half the real one, or less."]}, "run_times": {"this_property": ["Our DFT code, r²SCAN single point, 2 runs (8 atoms): 11 s (75 k-points) and 14 s (200 k-points) on 4 vCPUs (AMD EPYC).", "Our DFT code, r²SCAN single point with band energies, 5 runs (8 atoms, 5×5×5 k-mesh): from 8 s (bands at 4 k-points) to 22 s (bands at 70 k-points) on 4 vCPUs (AMD EPYC), summing to 64 s.", "Our DFT code, HSE06 single point (8 atoms, 75 k-points): 41 s on 16 vCPUs (AMD EPYC).", "Our DFT code, HSE06 single point with band energies (8 atoms, 75 k-points, bands at 3 k-points): 69 s on 16 vCPUs (AMD EPYC).", "Our DFT code, r²SCAN DFPT permittivity and Born charges with their ground state (8 atoms, 75 k-points): 11 min on 4 vCPUs (AMD EPYC).", "Our DFT code, r²SCAN DFPT Γ-point phonons with their ground state (8 atoms, 75 k-points): 10 min on 16 vCPUs (AMD EPYC).", "pydefect, finite-size charge corrections, 5 runs: 2 s each on 4 vCPUs, summing to 10 s.", "Its runs, timed or not, include those on the perfect crystal, and any on an element, but not those behind its hull of competing phases."]}}